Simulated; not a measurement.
{"material": "amorphous Sn₆₇Ga₁₇Hf₁₆ oxide", "family": "amorphous oxide semiconductors", "design": {"base": "Sn", "second": "Ga", "second_percent": 17, "third": "Hf", "third_percent": 16, "fourth": null, "fourth_percent": 0}, "nominal_atomic_percent": {"Ga": 5.83, "Hf": 5.49, "O": 65.69, "Sn": 22.98}, "method": "One cell of this glass, which learned potentials quenched from the melt and DFT then relaxed. One cell's values scatter about the glass's. Springs kept the hot anions from pairing. So fast a quench leaves more disorder than a real glass has, and the composition may really crystallise or unmix. VASP then calculated the cells in r²SCAN+rVV10 at one k-point, without spin. A cell counts as relaxed if no force is over 0.15 eV/Å. A learned potential proposes how the ions follow a strain or a field, and directions in which it slides are pinned. That can leave one cell's modulus a fifth too high. The moduli are Voigt's averages, an upper bound. Neighbours are counted within 1.32 times the cation's usual distance to its three nearest anions, and their means are over the cations. The mean bond length averages each kind of bond's median. The formation energy is from the elements' crystals and molecules, whose runs had their own cutoff and k-meshes, with no correction. The electrons' responses are plain r²SCAN's. The spectrum is of independent electrons on a finer mesh, with the empty bands raised by HSE06's shift. Tauc's line is fitted where α is 30,000 to 200,000 per cm, and no gap is given where it ends well below the cells' lowest transitions. The index is at 633 nm, from ε∞ in a finite field, with that spectrum's dispersion.", "check_against_measurements": {"summary": "Against measurements on dense films and bulk glasses of oxides and oxynitrides, this method's mean error, and its root-mean-square error in a change, were: density 1% low and 5% (45 cases); Young's modulus 18% low and 21% (29 cases); index 1% high and 3% (34 cases); dielectric constant κ 3% low and 37% (76 cases); Tauc gap 13% low and 23% (31 cases, and 1 with no value). Over amorphous materials of all sorts, they were 1% high and 2% for 50 bond lengths, and 1% high and 13% for 53 coordination numbers. No formation energy or thermal conductivity was compared.", "properties": {"density": {"bar": "met", "least_change_taken_as_resolved": "12%"}, "Young's modulus": {"bar": "missed, with an error in a change of 21% (23% among films), against a bar of 11% and 64% for predicting no change", "least_change_taken_as_resolved": "26%"}, "refractive index": {"bar": "missed, with an error in a change of 4.1% among films, against a bar of 3.5% and 19% for predicting no change", "least_change_taken_as_resolved": "7%"}, "dielectric constant κ": {"bar": "missed, with an error in a change of 37% (45% among films), against a bar of 15% and 90% for predicting no change", "least_change_taken_as_resolved": "57%"}, "mean bond length": {"bar": "missed, with an error in a change of 2.7% among films, against a bar of 2% and 22% for predicting no change", "least_change_taken_as_resolved": "4%"}, "mean coordination number": {"bar": "missed, with an error in a change of 13% (15% among films), against a bar of 10% and 69% for predicting no change", "least_change_taken_as_resolved": "17%"}}}, "atoms_in_the_cell": {"Ga": 6, "Hf": 6, "O": 67, "Sn": 23}, "density_g_per_cm3": 6.779, "youngs_modulus_gpa": 123.403, "mean_coordination": 5.829, "mean_bond_length_angstrom": 2.047, "formation_energy_ev_per_atom": -2.092, "bulk_modulus_gpa": 119.728, "shear_modulus_gpa": 46.454, "failures": [], "structure_from_the_learned_potential": {"cubic_cell_side_angstrom": 10.919, "positions_angstrom": {"Ga": [[2.166, 10.257, 2.215], [10.771, 5.152, 7.582], [1.142, 5.363, 4.93], [1.436, 2.186, 1.467], [6.543, 3.125, 2.744], [9.932, 0.634, 0.152]], "Hf": [[7.83, 7.074, 7.352], [8.83, 2.462, 8.268], [3.578, 3.585, 9.78], [10.583, 8.3, 9.476], [10.12, 10.285, 3.11], [7.004, 10.322, 2.227]], "O": [[10.066, 1.19, 4.425], [2.453, 8.535, 5.952], [6.235, 0.39, 0.465], [3.882, 7.285, 8.164], [10.395, 4.564, 4.218], [7.352, 6.462, 9.065], [8.239, 10.35, 4.175], [0.729, 0.616, 2.32], [3.287, 0.235, 1.134], [6.722, 0.507, 5.903], [8.473, 8.84, 2.386], [0.55, 7.155, 4.28], [10.602, 10.33, 9.821], [9.089, 8.128, 10.687], [8.809, 5.059, 0.412], [7.145, 1.201, 8.388], [1.875, 5.436, 3.154], [4.844, 4.998, 10.293], [9.096, 5.479, 6.685], [3.059, 4.78, 5.438], [0.643, 1.562, 10.774], [2.218, 2.8, 3.099], [6.612, 6.697, 0.821], [5.595, 9.185, 1.324], [1.56, 8.204, 8.553], [2.252, 2.342, 8.566], [6.648, 1.275, 3.196], [7.08, 8.902, 7.323], [0.114, 3.656, 1.21], [2.71, 10.414, 9.53], [1.913, 1.789, 5.499], [1.072, 7.608, 0.105], [3.942, 8.237, 10.645], [6.686, 4.269, 4.493], [8.136, 5.858, 2.992], [1.849, 5.022, 9.774], [10.415, 1.25, 7.681], [3.765, 4.411, 7.885], [7.314, 3.632, 9.179], [3.076, 10.789, 3.855], [6.574, 3.406, 0.899], [10.882, 9.804, 5.074], [3.15, 8.372, 2.692], [8.463, 3.079, 3.252], [4.338, 2.083, 6.176], [8.438, 2.721, 6.183], [6.223, 5.886, 6.511], [10.465, 6.25, 9.108], [10.255, 3.759, 8.876], [3.074, 6.169, 1.066], [4.839, 2.0, 9.431], [2.91, 3.236, 0.729], [7.634, 7.542, 5.072], [4.484, 10.055, 6.321], [8.964, 0.296, 1.672], [4.703, 3.104, 3.178], [5.029, 10.17, 8.758], [1.532, 10.619, 7.281], [8.782, 1.753, 10.219], [0.657, 9.099, 2.315], [1.026, 6.282, 6.649], [4.993, 5.872, 2.796], [5.754, 9.444, 3.853], [0.655, 3.879, 6.441], [10.486, 6.283, 1.685], [9.852, 8.191, 7.439], [4.638, 7.258, 5.108]], "Sn": [[1.16, 0.674, 9.038], [3.376, 4.439, 2.335], [6.926, 9.431, 5.48], [8.548, 7.152, 1.364], [6.711, 1.978, 10.298], [3.844, 9.049, 4.57], [4.218, 5.982, 6.702], [3.529, 1.773, 4.242], [3.184, 9.304, 7.801], [6.841, 5.139, 10.422], [4.463, 10.286, 10.713], [9.631, 4.514, 2.349], [0.346, 0.669, 5.95], [2.53, 3.24, 6.778], [6.288, 6.246, 4.342], [8.621, 4.406, 5.111], [0.468, 8.11, 6.069], [2.591, 6.931, 9.867], [10.786, 4.864, 10.49], [4.735, 7.37, 1.39], [5.415, 0.781, 7.457], [1.324, 7.189, 2.246], [8.064, 1.401, 4.669]]}}, "structure_relaxed_by_dft": {"cubic_cell_side_angstrom": 10.903, "positions_angstrom": {"Ga": [[2.163, 10.234, 2.208], [10.772, 5.137, 7.58], [1.132, 5.337, 4.927], [1.436, 2.182, 1.476], [6.523, 3.12, 2.726], [9.919, 0.641, 0.164]], "Hf": [[7.842, 7.082, 7.348], [8.809, 2.455, 8.248], [3.569, 3.58, 9.766], [10.574, 8.293, 9.468], [10.1, 10.263, 3.111], [6.986, 10.311, 2.221]], "O": [[10.043, 1.194, 4.428], [2.448, 8.527, 5.934], [6.228, 0.384, 0.462], [3.881, 7.273, 8.136], [10.36, 4.552, 4.215], [7.36, 6.468, 9.062], [8.225, 10.344, 4.162], [0.719, 0.614, 2.321], [3.281, 0.251, 1.127], [6.716, 0.519, 5.886], [8.457, 8.828, 2.389], [0.523, 7.144, 4.274], [10.603, 10.316, 9.816], [9.078, 8.14, 10.682], [8.786, 5.036, 0.413], [7.143, 1.183, 8.38], [1.856, 5.426, 3.148], [4.82, 5.023, 10.271], [9.094, 5.482, 6.689], [3.072, 4.759, 5.412], [0.641, 1.587, 10.756], [2.212, 2.798, 3.111], [6.597, 6.693, 0.81], [5.572, 9.172, 1.326], [1.564, 8.186, 8.54], [2.248, 2.344, 8.554], [6.606, 1.264, 3.188], [7.074, 8.908, 7.318], [0.118, 3.661, 1.226], [2.712, 10.406, 9.519], [1.922, 1.763, 5.495], [1.074, 7.583, 0.106], [3.936, 8.222, 10.618], [6.678, 4.256, 4.495], [8.099, 5.865, 2.993], [1.842, 5.004, 9.753], [10.392, 1.248, 7.674], [3.767, 4.404, 7.871], [7.296, 3.632, 9.152], [3.092, 10.771, 3.839], [6.544, 3.414, 0.885], [10.864, 9.793, 5.069], [3.135, 8.355, 2.685], [8.439, 3.056, 3.219], [4.346, 2.077, 6.168], [8.421, 2.716, 6.177], [6.238, 5.871, 6.505], [10.451, 6.24, 9.107], [10.242, 3.743, 8.868], [3.068, 6.153, 1.064], [4.833, 1.994, 9.418], [2.913, 3.237, 0.736], [7.641, 7.536, 5.081], [4.486, 10.037, 6.303], [8.938, 0.308, 1.685], [4.696, 3.114, 3.185], [5.028, 10.145, 8.74], [1.53, 10.6, 7.273], [8.768, 1.765, 10.216], [0.639, 9.078, 2.302], [1.045, 6.272, 6.647], [4.988, 5.864, 2.792], [5.752, 9.403, 3.842], [0.662, 3.865, 6.42], [10.451, 6.277, 1.693], [9.841, 8.179, 7.432], [4.634, 7.233, 5.088]], "Sn": [[1.163, 0.678, 9.032], [3.366, 4.437, 2.341], [6.921, 9.426, 5.47], [8.528, 7.15, 1.356], [6.706, 1.975, 10.286], [3.841, 9.027, 4.559], [4.232, 5.96, 6.684], [3.534, 1.769, 4.235], [3.179, 9.287, 7.787], [6.819, 5.134, 10.395], [4.458, 10.275, 10.693], [9.599, 4.51, 2.35], [0.343, 0.672, 5.947], [2.539, 3.227, 6.758], [6.3, 6.242, 4.323], [8.601, 4.407, 5.127], [0.47, 8.093, 6.058], [2.593, 6.909, 9.844], [10.761, 4.84, 10.48], [4.723, 7.353, 1.376], [5.419, 0.775, 7.448], [1.308, 7.176, 2.243], [8.046, 1.413, 4.642]]}}, "run_times": ["melt and quench on the learned potential PET-MAD-S 1.6 (with VASP's single points, to correct its pressure), 6 runs (99 to 102 atoms): 2,478 to 4,209 s each on 16 vCPUs (AMD EPYC, Intel Xeon).", "r²SCAN+rVV10 relaxation in VASP, 6 runs (99 to 102 atoms): 800 to 3,007 s each on 16 vCPUs (AMD EPYC, Intel Xeon).", "r²SCAN response to a field in VASP, 4 runs (99 to 102 atoms): 2,149 to 3,385 s each on 16 vCPUs (AMD EPYC).", "r²SCAN+rVV10 force constants in VASP, 4 runs (99 to 102 atoms): 1,521 to 2,349 s each on 16 vCPUs (AMD EPYC).", "r²SCAN+rVV10 elastic constants in VASP, 6 runs (99 to 102 atoms): 2,484 to 4,524 s each on 16 vCPUs (AMD EPYC).", "HSE06 levels in VASP, 4 runs (99 to 102 atoms): 225 to 496 s each on 16 vCPUs (AMD EPYC, Intel Xeon).", "r²SCAN optical spectrum in VASP, 4 runs (99 to 102 atoms): 1,753 to 3,015 s each on 16 vCPUs (AMD EPYC)."]}